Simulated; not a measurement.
{"formula": "PdCd", "space_group": "P4/mmm", "property": "Seebeck coefficient against doping and temperature", "of": {"carriers": "holes"}, "method": {"name": "Boltzmann equation at a constant relaxation time, on r²SCAN's bands with spin–orbit coupling", "program": "The DFT code and BoltzTraP2 26.3.1", "known_error": "In our tests on six undoped semimetals at 300 K, it had the wrong sign in four, and missed the measured coefficients by 9 to 177 μV/K. In later tests with the DFT code on ScAs and WSi₂, whose bands overlap by over 1 eV, it had the right signs, and missed their small coefficients by up to 7 μV/K. Our only test on a doped crystal whose bands overlap by over 0.1 eV in r²SCAN was Cu₃SbSe₄, which is really a semiconductor, and there it missed measured coefficients by up to 340 μV/K."}, "notes": ["Each mass is that of one parabolic band with as many holes and the same conductivity or Seebeck coefficient. Those are of the holes alone, and count the undoped crystal's own among them. The Seebeck mass is null where no such band was found.", "The values without an axis are for grains of all orientations side by side.", "While one sign of carrier conducts, the coefficient depends on how the relaxation time changes with energy, and not on its length. The second set of values has scattering in proportion to the density of states, which in doped crystals missed measurements by more, nearly always falling short, and sometimes had the wrong sign. Among undoped semimetals it had the measured sign in CoSi, NbP, NbAs, TaAs and ScAs, but on r²SCAN's bands not in Fe₂VAl.", "Doping only moves the Fermi level in the static crystal's bands, which is crude at 10²¹ per cm³. Phonon drag and polarons are left out, and whether the crystal can be so doped or so heated isn't calculated."], "caution": "Some of these results are doubtful; see the notes after them.", "values": {"seebeck_coefficient_microvolt_per_K": null}, "structure": {"cell": {"a": 3.031, "c": 3.679}, "sites": [["Pd", "1a", 0, 0, 0], ["Cd", "1d", 0.5, 0.5, 0.5]], "relaxed_in": "r²SCAN", "starting_structure": "a measured one from the Crystallography Open Database"}, "ground_state": {"method": "r²SCAN", "program": "dft", "energy_above_hull_meV_per_atom": 0, "magnetic_order": "none"}, "notes_on_the_results": {"notes": ["The interpolation misses further points by about 21 meV and puts a band edge 77 meV beyond every calculated level, which is more than our check allows. So the figures are only a guide, and aren't counted as this crystal's values.", "The undoped crystal's own electrons and holes change the coefficient by 10 μV/K or more up to 10²⁰ per cm³ at 300 K, up to 10²¹ at 600 K and up to 10²¹ at 900 K, and the second set's often at heavier doping and lower temperature too. Those values, of which some even have their sign reversed, hang on the overlap, and on giving electrons and holes the same relaxation time.", "The bands have an overlap of 6.02 eV, against an overlap of 5.98 eV without spin–orbit coupling. A narrow gap or an overlap can change much with the method, and these results with it.", "Within 0.3 eV of their top, the valence bands have maxima at a point near k = (0.5, 0.5, 0.44) (2 valleys). Here k is in the reciprocal axes of the conventional cell. Valleys with a barrier of under 15 meV between them count as one.", "BoltzTraP2 interpolated the bands from 637 k-points that symmetry leaves distinct, and misses further points in and around the overlap by about 21 meV.", "If the real crystal has a gap, even HSE06 may leave it too narrow or closed, since the structure was relaxed without one, which can move the bonds that set it.", "The undoped values hang on the overlap, and the coefficient above all on the assumption that electrons and holes have the same relaxation time. At 300, 600 and 900 K the two sets disagree even in its sign, so the bands alone don't settle it.", "No doping that was calculated gives the coefficient the carriers' own sign, so they have no power factor."]}, "run_times": {"this_property": ["r²SCAN+SOC single point with band energies, 3 runs (2 atoms, 1,536 k-points): from 14 s (bands at 112 k-points) to 22 s (bands at 281 k-points) on 4 vCPUs (Intel Xeon), summing to 56 s.", "BoltzTraP2, band interpolation and Boltzmann transport (2 atoms, 8 bands, 637 irreducible k-points): 15 s on 4 vCPUs (AMD EPYC).", "BoltzTraP2, band interpolation and search for valleys (2 atoms, 8 bands, 637 irreducible k-points): 7 s on 4 vCPUs (AMD EPYC).", "Together these used 5.2 vCPU-minutes."]}}